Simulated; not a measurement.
{"formula": "Zr3In", "space_group": "Pm-3m", "property": "orbital make-up of the electronic states", "method": {"name": "r²SCAN, with Löwdin's projections of the states", "program": "our DFT code", "known_error": "In our tests on 61 crystals, our DFT code and VASP agreed within 0.05 eV on a centre and 1 point on a share nine times in ten, but another choice of orbitals often changes a share by 10 to 60% of itself, and typically moves a centre by 0.1 eV, or by 0.3 for an early metal's d and 0.7 for a metal's p."}, "notes": ["Our DFT code projects the states on free atoms' orbitals, made orthogonal by Löwdin's method, and our own script averages over energy, so counts and shares are approximate.", "A shell's centre is the mean energy of the middle 80% of its filled states, over all its element's atoms, and its marks are the means around their 10% and 90% points. Its count includes its share of the bonds, so a formally empty shell has one too.", "Energies are from the Fermi level, and states are counted down to −17 eV. A shell may have gaps between its marks, so its centre is a mean and needn't be a level. Weight in a distant band can pull a mark far out, and the centre too.", "Densities of states are of both spins, and are converged to about 5%, except beside narrow peaks and in dips. Those at the Fermi level are averaged over about 0.1 eV, so beside a steep edge they take in its tail.", "The rest of the states lies in shells that aren't named, such as most elements' outer s, or in no orbital, as between the atoms. Most metals' empty p shells aren't projected on, so their neighbours' counts and shares take in part of that weight.", "These states are calculated without spin–orbit coupling, which would split In 5p."], "caution": "The crystal's structure or ground state is in some doubt; see the notes after the results.", "structure": {"cell": {"a": 4.465}, "sites": [["Zr", "3c", 0, 0.5, 0.5], ["In", "1a", 0, 0, 0]], "relaxed_in": "r²SCAN", "starting_structure": "a measured one from the Crystallography Open Database"}, "values": {"filled_shells": {"Zr 4d": {"electrons_per_atom": 3.1, "centre_eV": -1.41, "lower_mark_eV": -3.6, "upper_mark_eV": -0.3}, "In 5s": {"electrons_per_atom": 1.1, "centre_eV": -6.29, "lower_mark_eV": -7.1, "upper_mark_eV": -4.6}, "In 5p": {"electrons_per_atom": 2.5, "centre_eV": -2.32, "lower_mark_eV": -3.8, "upper_mark_eV": -1.0}}, "states_at_the_fermi_level_per_eV_per_atom": 0.7, "mean_states_per_eV_per_atom_in_ranges_from_the_fermi_level": {"−1.5 to 0 eV": 0.95, "−0.3 to 0 eV": 0.92, "0 to 0.3 eV": 0.58, "0 to 1.5 eV": 0.86}, "shares_at_the_fermi_level_percent": {"Zr 4d": 83, "In 5p": 7, "the rest": 10}, "states_at_the_fermi_level_per_eV_per_atom_of_its_element": {"Zr 4d": 0.78, "In 5s": 0.013, "In 5p": 0.19}}, "ground_state": {"method": "r²SCAN", "program": "our DFT code", "energy_above_hull_meV_per_atom": 0, "magnetic_order": "none"}, "notes_on_the_results": {"notes": ["Within 1.5 eV of the Fermi level the density of states, per eV and atom and averaged over about 0.1 eV, is highest (1.88) at +0.55 eV. It stays above half of that from +0.33 to +0.93 eV. Within 1.5 eV of the Fermi level it is lowest (0.14) at +1.40 eV.", "The remaining notes are on the crystal's structure and ground state.", "Learned potentials relaxed some other structures of this formula and put them higher, and DFT didn't calculate them, so one may still be lower."]}, "run_times": {"this_property": ["Our DFT code, r²SCAN single point with density of states (4 atoms, 8×8×8 k-mesh, 15×15×15 k-mesh for the density of states): 5 s on 4 vCPUs (AMD EPYC)."]}}